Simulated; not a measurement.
{"material": "Pm-3m ScAl₃(100) on Pm-3m TiRu(100)", "family": "joints between two conductors", "design": {"substrate": "TiRu", "film": "ScAl3", "fit": 1}, "method": "One abrupt interface between two stoichiometric slabs in vacuum, at 0 K, with the film strained to the substrate. Indices are on the axes of each space group's standard setting. Each crystal was relaxed beforehand in r²SCAN+rVV10 in VASP. The learned potential PET-MAD ranked its faces and endings, and with D3 chose the arrangement, and but for magnetic metals and some other magnets set the film's thinning and inner displacements and each slab's far face, which DFT holds as they are. r²SCAN+rVV10 in our DFT code (PAW, 480 eV, dipole correction) relaxed up to 6 Å on each side of the interface, and the same atoms of each slab alone, for up to three pairs of endings. The values are those of the pair with the highest work of separation less the cost of its two cuts, which is the potential's less what the bare slabs gain in DFT.", "check_against_measurements": {"summary": "The works were compared with published values for 30 pairs. The 6 pairs of solid elements, whose values rest on estimated surface energies, were 0.27 J/m² off (root mean square), but the 24 of a metal on a carbide, nitride or boride, mostly measured as liquid drops and then raised by 28% (the median by which the solid metals' calculated surface energies exceed their liquids' measured surface tensions), were 1.3 J/m² too high on average, and their differences hardly beat predicting none (1.15 against 1.26 J/m²). The work functions of 41 faces, nearly all of elements, were 0.31 eV off, and 0.11 eV too low on average. Works between other compounds, and the distance, are unchecked. About a fifth of the library was added after this comparison: most of its magnets, ordered alloys and semimetals, every crystal of over 24 atoms, and those with Pr, Nd or a noble gas.", "properties": {"work of separation": {"bar": "missed, with an error in a change of 1.18 J/m², against a bar of 0.45 and 1.44 for predicting no change", "least_change_taken_as_resolved": "1.45 J/m²"}, "contact potential": {"bar": "missed, with an error in a change of 0.41 eV, against a bar of 0.30 and 0.82 for predicting no change", "least_change_taken_as_resolved": "0.45 eV"}}}, "warnings": ["Nothing tests how far the two crystals would react in time, or whether this interface could be grown. Other faces, endings or oxygen contents can give very different values."], "caution": "Some of these results are doubtful; see the notes after them.", "substrate": {"formula": "TiRu", "space_group": "Pm-3m", "lattice_lengths_A": [3.064, 3.064, 3.064], "face": "(100)", "cells_in_the_ending": 1, "outer_planes_before_relaxing": "Ru, Ti at 1.5 Å", "on_the_relaxed_bare_face": "each element's outermost atom lies at a depth of 0.0 Å for Ru and 1.3 Å for Ti", "bare_work_function_eV": 3.95}, "film": {"formula": "ScAl3", "space_group": "Pm-3m", "lattice_lengths_A": [4.079, 4.079, 4.079], "face": "(100)", "cells_in_the_ending": 1, "outer_planes_before_relaxing": "Al₂, ScAl at 2.0 Å", "on_the_relaxed_bare_face": "each element's outermost atom lies at a depth of 0.0 Å for Al and 2.1 Å for Sc", "note": "The lattice lengths are the unstrained crystal's, and the bare levels the strained film's.", "bare_work_function_eV": 4.47}, "fit": "5 cells of ScAl₃(100) on 9 of TiRu(100), with [02-1] along [010], in 84.5 Å² and 132 atoms; the film is strained by +0.8% and +0.8% in the plane and −0.2% along its normal", "values": {"work_of_separation_J_per_m2": 4.93, "shortest_distance_across_A": 2.44, "contact_potential_eV": 0.52}, "standard_errors": {}, "definitions": {"work_of_separation_J_per_m2": "The energy to part the interface into two relaxed slabs, with the film still strained.", "shortest_distance_across_A": "The shortest distance between an atom of the substrate and one of the film.", "contact_potential_eV": "The film's work function less the substrate's, on the bare faces that join."}, "search": ["the learned potential PET-MAD, with D3's dispersion, relaxed 32 placings of 4 pairs of endings, and has a work of separation of 5.39 J/m² for this one", "TiRu ends, before relaxing and in one cell of its face, in Ru, Ti at 1.5 Å", "ScAl₃ ends, before relaxing and in one cell of its face, in Al₂, ScAl at 2.0 Å"], "other_endings": ["in the same DFT with ScAl₃ ending in ScAl, Al₂ at 2.0 Å, which ranks 0.81 J/m² behind: contact potential −0.13 eV and work of separation 4.09 J/m², with a bare work function of 3.82 eV for ScAl₃ and Al–Ru nearest across (its joined cell's furthest atom, of Sc, moved 1.07 Å)"], "bonding": "shortest distance across 2.44 Å (Al–Ru, the film's atom first); contacts within 1.17 times their covalent radii and 0.7 Å of both atoms' shortest: Al–Ru 43.8 per nm² at 2.44–2.76 Å, Al–Ti 10.7 per nm² at 2.88–3.00 Å", "structure": {"cell_A": [[9.191, 0.0, 0.0], [0.0, 9.191, 0.0], [0.0, 0.0, 35.84]], "symbols": "Ti Ru Ti Ru Ti Ru Ti Ru Ti Ru Ti Ru Ti Ru Ti Ru Ti Ru Ti Ru Ti Ru Ti Ru Ti Ru Ti Ru Ti Ru Ti Ru Ti Ru Ti Ru Ti Ru Ti Ru Ti Ru Ti Ru Ti Ru Ti Ru Ti Ru Ti Ru Ti Ru Ti Ru Ti Ru Ti Ru Ti Ru Ti Ru Ti Ru Ti Ru Ti Ru Ti Ru Sc Al Al Al Sc Al Al Al Sc Al Al Al Sc Al Al Al Sc Al Al Al Sc Al Al Al Sc Al Al Al Sc Al Al Al Sc Al Al Al Sc Al Al Al Sc Al Al Al Sc Al Al Al Sc Al Al Al Sc Al Al Al Sc Al Al Al", "substrate_atoms": 72, "positions_from_the_learned_potential_A": [[0.0, 0.0, 6.62], [1.53, 1.53, 8.03], [0.0, 9.19, 9.62], [1.53, 1.53, 11.12], [0.0, 0.0, 12.68], [1.53, 1.53, 14.18], [9.19, 0.01, 15.77], [1.54, 1.51, 17.21], [0.0, 3.07, 6.62], [1.53, 4.59, 8.03], [0.0, 3.06, 9.62], [1.53, 4.59, 11.12], [9.19, 3.07, 12.68], [1.52, 4.59, 14.19], [9.18, 3.05, 15.77], [1.46, 4.58, 17.25], [0.0, 6.13, 6.62], [1.53, 7.66, 8.03], [0.0, 6.13, 9.62], [1.53, 7.66, 11.12], [9.19, 6.13, 12.67], [1.53, 7.66, 14.16], [9.19, 6.13, 15.75], [1.52, 7.64, 17.15], [3.07, 0.0, 6.62], [4.6, 1.53, 8.03], [3.06, 9.19, 9.62], [4.6, 1.53, 11.12], [3.07, 9.19, 12.67], [4.59, 1.53, 14.17], [3.07, 9.19, 15.75], [4.59, 1.53, 17.22], [3.07, 3.07, 6.62], [4.6, 4.59, 8.03], [3.06, 3.06, 9.62], [4.6, 4.59, 11.12], [3.06, 3.06, 12.68], [4.59, 4.6, 14.18], [3.05, 3.06, 15.77], [4.56, 4.63, 17.22], [3.07, 6.13, 6.62], [4.6, 7.66, 8.03], [3.06, 6.13, 9.62], [4.6, 7.66, 11.12], [3.06, 6.13, 12.67], [4.6, 7.66, 14.18], [3.06, 6.12, 15.75], [4.62, 7.63, 17.22], [6.13, 0.0, 6.62], [7.66, 1.53, 8.03], [6.13, 9.19, 9.62], [7.66, 1.53, 11.12], [6.13, 0.0, 12.68], [7.65, 1.53, 14.18], [6.12, 9.19, 15.77], [7.64, 1.55, 17.21], [6.13, 3.07, 6.62], [7.66, 4.59, 8.03], [6.13, 3.06, 9.62], [7.66, 4.59, 11.12], [6.13, 3.06, 12.67], [7.66, 4.6, 14.16], [6.11, 3.07, 15.75], [7.66, 4.62, 17.15], [6.13, 6.13, 6.62], [7.66, 7.66, 8.03], [6.13, 6.13, 9.62], [7.66, 7.66, 11.12], [6.13, 6.13, 12.67], [7.66, 7.66, 14.19], [6.13, 6.13, 15.75], [7.72, 7.68, 17.25], [6.42, 2.45, 29.2], [5.51, 8.88, 29.22], [7.34, 0.61, 27.2], [4.59, 1.53, 27.2], [6.42, 2.45, 25.13], [5.51, 8.88, 25.14], [7.36, 0.55, 23.13], [4.59, 1.53, 23.16], [6.56, 2.37, 21.23], [5.45, 8.86, 21.27], [6.3, 9.1, 18.65], [4.59, 1.53, 19.66], [8.26, 7.96, 29.2], [7.34, 5.21, 29.22], [9.18, 6.13, 27.2], [6.42, 7.05, 27.2], [8.26, 7.96, 25.13], [7.34, 5.2, 25.14], [9.18, 6.12, 23.04], [6.43, 6.99, 23.08], [8.15, 7.9, 20.97], [7.36, 5.12, 20.95], [9.19, 6.13, 18.7], [6.23, 6.19, 18.62], [2.75, 0.61, 29.2], [1.83, 7.05, 29.22], [3.67, 7.96, 27.2], [0.91, 8.89, 27.2], [2.75, 0.61, 25.13], [1.83, 7.04, 25.14], [3.63, 7.94, 23.09], [0.87, 8.83, 23.1], [2.61, 0.69, 21.22], [1.81, 7.13, 20.95], [3.04, 8.99, 18.58], [0.11, 0.06, 18.68], [4.59, 6.13, 29.2], [3.67, 3.37, 29.22], [5.51, 4.29, 27.2], [2.75, 5.21, 27.2], [4.59, 6.12, 25.13], [3.67, 3.37, 25.14], [5.54, 4.31, 23.09], [2.73, 5.26, 23.08], [4.59, 6.12, 21.02], [3.72, 3.38, 21.28], [6.14, 3.28, 18.58], [2.95, 6.08, 18.62], [0.91, 4.29, 29.2], [9.18, 1.53, 29.22], [1.83, 2.45, 27.2], [8.26, 3.37, 27.2], [0.91, 4.28, 25.13], [9.18, 1.53, 25.14], [1.81, 2.5, 23.13], [8.31, 3.42, 23.1], [1.02, 4.35, 20.98], [9.18, 1.53, 21.16], [2.88, 3.17, 18.65], [9.08, 3.01, 18.68]], "relaxed_positions_A": [[0.0, 0.0, 6.62], [1.53, 1.53, 8.03], [0.0, 9.19, 9.62], [1.53, 1.53, 11.12], [0.0, -0.0, 12.66], [1.54, 1.53, 14.16], [9.19, 0.02, 15.72], [1.53, 1.5, 17.21], [0.0, 3.07, 6.62], [1.53, 4.59, 8.03], [0.0, 3.06, 9.62], [1.53, 4.59, 11.12], [9.19, 3.06, 12.66], [1.53, 4.59, 14.17], [9.19, 3.05, 15.72], [1.46, 4.59, 17.24], [0.0, 6.13, 6.62], [1.53, 7.66, 8.03], [0.0, 6.13, 9.62], [1.53, 7.66, 11.12], [9.19, 6.13, 12.65], [1.53, 7.66, 14.15], [9.19, 6.13, 15.7], [1.52, 7.63, 17.14], [3.07, 0.0, 6.62], [4.6, 1.53, 8.03], [3.06, 9.19, 9.62], [4.6, 1.53, 11.12], [3.06, 9.19, 12.66], [4.59, 1.53, 14.16], [3.08, 9.19, 15.72], [4.59, 1.53, 17.21], [3.07, 3.07, 6.62], [4.6, 4.59, 8.03], [3.06, 3.06, 9.62], [4.6, 4.59, 11.12], [3.06, 3.06, 12.66], [4.59, 4.6, 14.17], [3.06, 3.07, 15.74], [4.57, 4.64, 17.22], [3.07, 6.13, 6.62], [4.6, 7.66, 8.03], [3.06, 6.13, 9.62], [4.6, 7.66, 11.12], [3.06, 6.13, 12.66], [4.6, 7.66, 14.17], [3.05, 6.12, 15.72], [4.62, 7.62, 17.22], [6.13, 0.0, 6.62], [7.66, 1.53, 8.03], [6.13, 9.19, 9.62], [7.66, 1.53, 11.12], [6.13, -0.0, 12.66], [7.65, 1.53, 14.16], [6.13, 9.19, 15.74], [7.66, 1.56, 17.21], [6.13, 3.07, 6.62], [7.66, 4.59, 8.03], [6.13, 3.06, 9.62], [7.66, 4.59, 11.12], [6.13, 3.06, 12.66], [7.66, 4.59, 14.15], [6.11, 3.07, 15.72], [7.66, 4.62, 17.14], [6.13, 6.13, 6.62], [7.66, 7.66, 8.03], [6.13, 6.13, 9.62], [7.66, 7.66, 11.12], [6.13, 6.13, 12.66], [7.66, 7.66, 14.17], [6.14, 6.13, 15.72], [7.73, 7.67, 17.24], [6.43, 2.45, 29.25], [5.51, 8.89, 29.27], [7.35, 0.61, 27.25], [4.59, 1.53, 27.25], [6.43, 2.45, 25.18], [5.51, 8.88, 25.19], [7.37, 0.56, 23.16], [4.59, 1.53, 23.19], [6.57, 2.35, 21.24], [5.43, 8.87, 21.29], [6.3, 9.09, 18.64], [4.59, 1.53, 19.65], [8.26, 7.97, 29.25], [7.35, 5.21, 29.27], [9.18, 6.13, 27.25], [6.43, 7.05, 27.25], [8.27, 7.96, 25.18], [7.35, 5.21, 25.19], [9.18, 6.12, 23.07], [6.43, 7.0, 23.11], [8.13, 7.9, 20.96], [7.37, 5.1, 20.9], [9.19, 6.13, 18.7], [6.24, 6.17, 18.63], [2.75, 0.61, 29.25], [1.83, 7.05, 29.27], [3.67, 7.97, 27.25], [0.91, 8.89, 27.25], [2.75, 0.61, 25.18], [1.83, 7.04, 25.19], [3.62, 7.94, 23.11], [0.87, 8.84, 23.13], [2.61, 0.71, 21.23], [1.81, 7.15, 20.9], [3.02, 8.99, 18.59], [0.1, 0.04, 18.67], [4.59, 6.13, 29.25], [3.67, 3.37, 29.27], [5.51, 4.29, 27.25], [2.75, 5.21, 27.25], [4.59, 6.12, 25.18], [3.67, 3.37, 25.19], [5.56, 4.31, 23.11], [2.74, 5.25, 23.11], [4.59, 6.12, 21.01], [3.74, 3.38, 21.29], [6.17, 3.26, 18.59], [2.95, 6.08, 18.63], [0.91, 4.29, 29.25], [9.18, 1.53, 29.27], [1.83, 2.45, 27.25], [8.26, 3.37, 27.25], [0.91, 4.29, 25.18], [9.18, 1.53, 25.19], [1.81, 2.5, 23.16], [8.31, 3.41, 23.13], [1.05, 4.35, 20.96], [9.18, 1.53, 21.13], [2.89, 3.17, 18.64], [9.08, 3.02, 18.67]], "largest_force_eV_per_A": 0.011}, "notes_on_the_results": {"warnings": ["The joined cell has rearranged, moving an atom of Al in ScAl₃ by 1.3 Å, and another search could end elsewhere."]}, "run_times": ["structure search with the learned potential PET-MAD and D3 (132 atoms): 253 s on 16 vCPUs (AMD EPYC).", "r²SCAN+rVV10 relaxation of a slab in our DFT code, 5 runs (60 to 132 atoms): 54 to 444 s each on 16 vCPUs (Intel Xeon).", "r²SCAN+rVV10 single point of a slab in our DFT code, 5 runs (60 to 132 atoms): 45 to 476 s each on 16 vCPUs (Intel Xeon)."]}